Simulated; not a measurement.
{"formula": "RbBS3", "space_group": "P2_1/c", "property": "point defect", "of": {"defect": "As on S's site", "site": ["S", "4e", 0.4337, 0.6772, 0.6689]}, "method": {"name": "r²SCAN supercell at one k-point, searched from several starting structures in PBEsol, corrected for its size, and set against HSE06's band edges", "program": "VASP 6.6.1, with our DFT code for the band edges and the permittivity, and pydefect 0.10.1 for the correction", "known_error": "Twenty-four acceptors' levels were 0.26 eV from measured ones on average, and mostly too deep; formation energies were 0.5 eV off for Schottky and Frenkel pairs, nearly all in halides, and a like calculation of neutral oxygen vacancies was 0.8 eV off."}, "notes": ["The remaining notes are on the crystal's structure and ground state.", "The gap in r²SCAN is typically 20 to 30% too narrow, by our tests."], "caution": "Some of these results are doubtful; see the notes after them.", "structure": {"cell": {"a": 7.128, "b": 11.925, "c": 5.83, "beta": 105.04}, "sites": [["Rb", "4e", 0.2412, 0.0802, 0.2976], ["B", "4e", 0.2084, 0.7317, 0.1839], ["S", "4e", 0.0557, 0.6962, 0.8731], ["S", "4e", 0.31, 0.5972, 0.348], ["S", "4e", 0.4337, 0.6772, 0.6689]], "relaxed_in": "r²SCAN", "starting_structure": "a measured one from the Crystallography Open Database"}, "values": {"host_band_gap_eV": 3.47, "stable_charges": [1, 0, -1], "transition_levels": [{"charges": "+1/0", "above_valence_band_eV": 0.82, "below_conduction_band_eV": 2.65}, {"charges": "0/-1", "above_valence_band_eV": 1.38, "below_conduction_band_eV": 2.09}], "formation_energy_with_fermi_level_at_valence_band_top_eV": {"+1": 0.59, "0": 1.41, "-1": 2.78}, "formation_energy_with_fermi_level_in_mid_gap_eV": 1.05, "growth_for_these_energies": {"favours_the_defect": "most", "chemical_potentials_from_elements_at_0_K_eV": {"As": -0.29, "S": -0.12}, "in_equilibrium_with": ["solid RbBS₂ from the Materials Project", "solid RbAsS₂ (structure by analogy)", "solid Rb₂B₄S₇ (structure by analogy)"]}, "unpaired_electrons": {"+1": 0, "0": 1, "-1": 0}, "capture_of_a_carrier": {"charge_before": 0, "captures": "electron", "zero_phonon_line_eV": 2.09, "relaxation_energy_eV": 1.08, "mean_phonon_energy_meV": 24, "huang_rhys_factor": 44.9, "classical_barrier_to_nonradiative_capture_eV": 0.24, "emission_peak_if_radiative_eV": 1.01, "emission_width_at_300_K_eV": 0.58}}, "ground_state": {"method": "r²SCAN", "program": "our DFT code", "energy_above_hull_meV_per_atom": 0, "magnetic_order": "none"}, "notes_on_the_results": {"notes": ["Charges from +1 to −1 were calculated, in a supercell of 60 atoms whose images lie 10.3 Å apart. There, at one mean-value k-point, away from Γ, VASP relaxed eleven defect structures with PBEsol, and then, with r²SCAN, the best at each charge that the defect held. A relaxation stops, often at its first step in the second functional, once it is predicted to gain under 4 meV more in the first or 8 meV in the second, and that gain is counted. One that runs out of steps may have up to 50 meV left. The size correction (after Kumagai and Oba) uses a static permittivity of 5.9 to 9.0 by axis. Of three sites it is on the one that is lowest at a charge of −1, by 0.60 and 1.44 eV in PBEsol. Its other charges were started only there, and on another site its levels may differ.", "Aligned by the mean electrostatic potential, HSE06's valence-band top lies 0.46 eV below r²SCAN's, and its conduction-band bottom 0.32 eV above r²SCAN's, whose gap is 2.69 eV with the supercell's settings. Unless it is said below, a deep level stays put while those edges move, so its depth changes by that edge's shift.", "At a charge of −1, it has 1 B at 2.11 Å and 2 S at 2.27 to 2.33 Å, where S had 1 B at 1.96 Å and 1 S at 2.08 Å, and lies 0.3 Å off the site, and one S atom has moved 0.8 Å towards the defect's site. At a charge of 0, with one unpaired electron and 63% of the atoms' spin on one As, it has 1 B at 2.09 Å and 1 S at 2.22 Å, where S had 1 B at 1.96 Å and 1 S at 2.08 Å. At a charge of +1, it has 1 B at 2.07 Å and 2 S at 2.21 to 2.41 Å, where S had 1 B at 1.96 Å and 1 S at 2.08 Å, and lies 0.5 Å off the site.", "At a charge of 0 the defect can capture an electron from the conduction-band bottom, which frees 2.09 eV. The atoms then move, by 7.6 amu^½ Å in mass-weighted distance, and give 1.08 eV to phonons, so the emission peaks at 1.01 eV. Of that relaxation, 0.32 eV is the correction for the cell's size, mostly for the ions' polarisation beyond it. The motion and its forces are only those within the cell. By the forces that set off that motion, the phonons' mean energy is 24 meV, and so the Huang–Rhys factor is 45. That makes the band 0.38 eV wide at half its height in the cold, and 0.58 eV at 300 K. The two states' parabolas cross 0.24 eV up, which is the classical barrier to capture without light. Any error in HSE06's gap passes into these energies. Stiff modes rule the phonons' mean energy, so the Huang–Rhys factor is a lower bound. The electron is taken from its band's edge, though by this method it first traps itself in this crystal, by 1.38 eV, which would lower the zero-phonon line by as much. In our tests in GaN, this method's emission peaks were 0.15 to 0.9 eV too low.", "With the Fermi level less than 0.69 eV below the conduction-band bottom its energy is below zero, so it would form until it had pushed the Fermi level back.", "Only the nearest neighbours are listed, so longer bonds may be left out. HSE06 often makes so wide a gap too narrow, by a few tenths of an eV or, in the widest, by over 2 eV, so levels may lie further from one edge or both than is given, and one just inside the true gap may be missed. The edges' error also passes into the formation energies of charged states, and of those with a shallow or localised carrier."]}, "run_times": {"this_property": ["Our DFT code, r²SCAN single point (20 atoms, 24 k-points): 10 s on 4 vCPUs (Intel Xeon).", "Our DFT code, HSE06 single point with band energies (20 atoms, 24 k-points, bands at 4 k-points): 93 s on 32 vCPUs (AMD EPYC).", "Our DFT code, r²SCAN single point with band energies (20 atoms, 40 k-points, bands at 4 k-points): 23 s on 4 vCPUs (AMD EPYC).", "Our DFT code, r²SCAN DFPT Γ-point phonons, permittivity and Born charges with their ground state (20 atoms, 40 k-points, further k-points of its own for the field's response): 43 s on 16 vCPUs (AMD EPYC).", "pydefect, finite-size charge corrections, 12 runs: 2 to 4 s each on 4 vCPUs, summing to 33 s.", "Its runs, timed or not, include those on the perfect crystal, and any on an element, but not those behind its hull of competing phases."]}}